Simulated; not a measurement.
{"formula": "GeSe", "space_group": "R-3m", "property": "orbital make-up of the electronic states", "method": {"name": "r²SCAN+rVV10, with Löwdin's projections of the states", "program": "our DFT code", "known_error": "In our tests on 61 crystals, our DFT code and VASP agreed within 0.05 eV on a centre and 1 point on a share nine times in ten, but another choice of orbitals often changes a share by 10 to 60% of itself, and typically moves a centre by 0.1 eV, or by 0.3 for an early metal's d and 0.7 for a metal's p."}, "notes": ["Our DFT code projects the states on free atoms' orbitals, made orthogonal by Löwdin's method, and our own script averages over energy, so counts and shares are approximate.", "A shell's centre is the mean energy of the middle 80% of its filled states, over all its element's atoms, and its marks are the means around their 10% and 90% points. Its count includes its share of the bonds, so a formally empty shell has one too.", "Energies are from the Fermi level, and states are counted down to −17 eV. A shell may have gaps between its marks, so its centre is a mean and needn't be a level. Weight in a distant band can pull a mark far out, and the centre too.", "Densities of states are of both spins, and are converged to about 5%, except beside narrow peaks and in dips. Those at the Fermi level are averaged over about 0.1 eV, so beside a steep edge they take in its tail.", "The rest of the states lies in shells that aren't named, such as most elements' outer s, or in no orbital, as between the atoms.", "These states are calculated without spin–orbit coupling, which would split Se 4p."], "caution": "The crystal's structure or ground state is in some doubt; see the notes after the results.", "structure": {"cell": {"a": 3.75, "c": 23.481}, "sites": [["Ge", "6c", 0, 0, 0.2079], ["Se", "6c", 0, 0, 0.4017]], "relaxed_in": "r²SCAN+rVV10", "starting_structure": "a calculated one from the Alexandria database"}, "values": {"filled_shells": {"Ge 4s": {"electrons_per_atom": 1.6, "centre_eV": -8.68, "lower_mark_eV": -13.3, "upper_mark_eV": -2.4}, "Ge 4p": {"electrons_per_atom": 2.2, "centre_eV": null, "lower_mark_eV": null, "upper_mark_eV": -2.6}, "Se 4p": {"electrons_per_atom": 4.3, "centre_eV": -4.24, "lower_mark_eV": -8.0, "upper_mark_eV": -2.2}}, "states_at_the_fermi_level_per_eV_per_atom": 0.027, "mean_states_per_eV_per_atom_in_ranges_from_the_fermi_level": {"−1.5 to 0 eV": 0.081, "−0.3 to 0 eV": 0.025, "0 to 0.3 eV": 0.07, "0 to 1.5 eV": 0.61}, "shares_at_the_fermi_level_percent": {"Se 4p": 42, "Ge 4p": 26, "Ge 4s": 22, "the rest": 9}, "states_at_the_fermi_level_per_eV_per_atom_of_its_element": {"Ge 4s": 0.012, "Ge 4p": 0.014, "Se 4p": 0.023}}, "ground_state": {"method": "r²SCAN+rVV10", "program": "our DFT code", "energy_above_hull_meV_per_atom": 0, "magnetic_order": "none"}, "notes_on_the_results": {"notes": ["Part of Ge 4p lies far down, among the s bands, which pull its lower mark down to −13.5 eV, and can pull its centre too, which comes out at −5.62 eV, so neither is given as a value.", "Within 1.5 eV of the Fermi level the density of states, per eV and atom and averaged over about 0.1 eV, is highest (1.39) at +1.45 eV. Within 1.5 eV of the Fermi level it is lowest (0.017) at −0.05 eV.", "The remaining notes are on the crystal's structure and ground state.", "The ground state's bands, in r²SCAN+rVV10, touch or overlap only slightly, and that functional can close a real gap."]}, "run_times": {"this_property": ["Our DFT code, r²SCAN+rVV10 single point with density of states (4 atoms, 11×11×11 k-mesh, 20×20×20 k-mesh for the density of states): 15 s on 16 vCPUs (AMD EPYC)."]}}